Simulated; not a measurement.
{"formula": "Ti3O5F", "space_group": "P-1", "property": "refractive index and optical absorption", "method": {"name": "r²SCAN+U by independent particles, moved to HSE06's gap, without excitons, local fields, phonons or spin–orbit coupling", "program": "dft", "known_error": "We have no test on magnets, and in our tests on 54 other crystals with direct gaps over 1.2 eV, it missed the refractive index measured below the gap by 3% on average."}, "notes": ["HSE06 can hold up moments and open a false gap in a compound that is really a metal, as many with one d electron or a mixed valence are.", "The onsets share the error of HSE06's gap. In our tests on seven magnetic oxides of Ti or V, HSE06's gap was 0.9 to 2.2 eV wider than the measured one.", "Coordinates of k are in the reciprocal axes of the conventional cell.", "The remaining notes are on the crystal's structure and ground state.", "The crystal's structure is within 0.1 Å of space group C2/m.", "r²SCAN+U can choose the wrong magnetic order, or give one to a crystal that really has none.", "A U can give moments to a compound with one d electron that really has none, as it does the metal SrVO₃, and VO₂, whose ions really pair.", "With a U, an order of the d orbitals can distort a crystal far more than it really does."], "caution": "Some of these results are doubtful; see the notes after them.", "structure": {"cell": {"a": 5.543, "b": 5.564, "c": 7.338, "alpha": 71.07, "beta": 70.71, "gamma": 70.85}, "sites": [["Ti", "1a", 0, 0, 0], ["Ti", "1b", 0, 0, 0.5], ["Ti", "2i", 0.3256, 0.329, 0.1569], ["Ti", "2i", 0.3528, 0.3539, 0.6772], ["O", "2i", 0.0266, 0.6246, 0.677], ["O", "2i", 0.2437, 0.2372, 0.9602], ["O", "2i", 0.3029, 0.6944, 0.0007], ["O", "2i", 0.3641, 0.9751, 0.3276], ["O", "2i", 0.435, 0.4325, 0.3747], ["F", "2i", 0.1135, 0.1072, 0.6953]], "relaxed_in": "r²SCAN+U (U = 1.4 eV on Ti)", "starting_structure": "a calculated one from the Alexandria database"}, "values": {"refractive_index_at_long_wavelengths": 2.31, "electronic_permittivity": 5.35, "refractive_index_at_589_nm": 2.51, "refractive_index_at_589_nm_by_polarisation": {"at 58° from c": 2.28, "at 33° from c": 2.41, "at 30° from b": 2.85}, "birefringence_at_long_wavelengths": 0.29, "birefringence_at_589_nm": 0.569, "abbe_number": null, "onset_of_direct_absorption_at_1_per_μm_eV": 1.71, "onset_above_band_gap_eV": 0.2, "onset_of_direct_absorption_at_10_per_μm_eV": 2.07, "direct_absorption_at_589_nm_per_μm": 13, "efficiency_of_an_ideal_solar_cell_0.5_μm_thick_by_direct_absorption_percent": 24.5}, "ground_state": {"method": "r²SCAN+U", "program": "dft", "energy_above_hull_meV_per_atom": 20, "magnetic_order": "ferromagnetic", "kind_of_order_is_decided_in_this_method": false}, "notes_on_the_results": {"notes": ["Every transition is moved up by 0.82 eV, which makes the least direct gap 1.63 eV, as in HSE06. The band gap in HSE06 is 1.51 eV, and without phonons nothing is absorbed between the two.", "The transition across r²SCAN+U's least direct gap, at the zone-boundary point k = (0, 0.5, 0.5), is forbidden or nearly so: its Kane energy 2|p|²/m is under 0.01 eV. The first transition at that point whose mean Kane energy is 1 eV or more lies 2.89 eV higher.", "Some polarisation reaches 1 per μm at 1.68 eV, and at 1.77 eV all of them do, a spread of 0.09 eV. The first polarisation lies at 53° from a and the last at 25° from c, 80° apart.", "Up to 9 eV, the mean ε₂, smoothed, has peaks of 2.3 at 2.1 eV and 7.3 at 5.4 eV.", "Light of 589 nm lies above the direct gap, so the index there is the real part of a complex one, which we haven't tested and which can change fast with the wavelength. The mean index doesn't rise from 656 nm to 486, where it is 2.49 and 2.13, so it has no Abbe number.", "Sunlight (AM1.5G) offers 28.7 mA/cm² above the band gap of 1.51 eV, of which a film 500 nm thick on a mirror, with no reflection at its front, absorbs 22.1 by direct transitions. With only the radiative loss of a perfect absorber with that gap, a film's efficiency would be 24.5%. That is as uncertain as the absorption near the edge.", "The shift exceeds the gap that it corrects, so the strength of the absorption near the edge is uncertain. Where that absorption is strong, the index is uncertain too, even at long wavelengths. In a magnet one shift for all transitions is crude, and those within an ion's own shell, which colour many such crystals, are missing.", "The remaining notes are on the crystal's structure and ground state.", "The crystal's relaxation began in space group C2/m with 18 atoms in the primitive cell, and didn't keep that symmetry.", "The crystal lies 20 meV per atom above another structure of this formula, one built by analogy with a form of V₃O₅F, in space group Pmn2_1.", "The magnetic order is undecided, since the lowest states are too close to rank with confidence.", "The gap depends on the order: in r²SCAN+U and on the same k-points, another state, with opposed spins and no net moment, has a gap that is 0.15 eV wider."]}, "run_times": {"this_property": ["HSE06 single point with band energies (18 atoms, 48 k-points, bands at 5 k-points, spin-polarised): 83 s on 16 vCPUs (AMD EPYC).", "r²SCAN+U single point with independent-particle optics, 2 runs (18 atoms, 256 k-points, spin-polarised): 2.0 min (1 k-point for the optics, 53 empty bands) and 26 min (77 empty bands) on 16 vCPUs (AMD EPYC).", "Together these used 7.7 vCPU-hours."]}}